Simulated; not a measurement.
{"what": "The least recoil energy that knocks N off a surface, as in sputtering and in the ion step of plasma atomic layer etching", "surface": "AlN(0001), with three F for every four top Al atoms", "kick": "It's given to the N atom, along the outward normal.", "series": "Other records change the material, its ending, the modifier, its coverage, the kicked atoms or the angle.", "method": "Born–Oppenheimer molecular dynamics in plane-wave PAW DFT, with r²SCAN in VASP, a cutoff of 400 eV and no dipole correction. It has Γ alone, Gaussian smearing of 0.08 eV, whose free energy it follows, and the PAW files Al, F, H and N.", "search": "The kicked atoms are given one common velocity, and the rest start still, at 0 K. Velocity Verlet moves them on VASP's forces, with no thermostat and a time step that keeps each move under about 0.1 Å. As bonds stretch, the electrons are solved again from spin-polarised starts, and a lower state is taken. A trial near the threshold then goes back to about where that state became the lower. The energy that it still gains is added to the outward motion of the kicked atoms and their ligands. A trial ends once the leading atom has turned back, or has come clear, with whatever it carries, by 2.5 Å more than the covalent radii's sum and at least 4 Å, or by 0.8 Å less once it's over the whole slab and pulled by under 0.2 eV/Å. One that does neither in 1.6 ps or 700 steps, or that nears the slab's next image, counts as not leaving. One that is clear counts as leaving if it has energy to spare. That is its kinetic energy along the normal, less the binding that remains and the numerical drift of the total energy, of which a hot molecule, or one with atoms that weren't kicked, is charged only its rise's share. The binding comes from the slab and the fragment calculated apart, each neutral and as it stands. Kicks are tried until one that takes it off and one that doesn't lie within 6%. That assumes that a stronger kick never does less, which can fail where the atom runs into others or can take them with it. Where that seemed likely, a weaker kick was tried too.", "limits": "This is one site and one direction, and counts only the first flight. What leaves is taken to be neutral, and the electrons stay in their lowest state that was found. Their total spin is free to change, which a real flight may be too quick for, and would then cost more. There are no vibrations, which would spread the threshold, and no spin–orbit coupling, which would lower it for a heavy open-shell atom. It isn't the ion energy at which sputtering begins, since an ion passes on only part of its energy, and that has to be turned outwards.", "check_against_measurements": "Three thresholds in r²SCAN were checked against electron-beam damage. A threshold's largest part is the energy to free an atom, which was checked by 24 elements' cohesive energies, without zero-point or spin–orbit terms. In r²SCAN those are a mean of 0.36 eV (6%) off, and the differences between elements 0.51 eV (25%), of which 94% have the right sign. The three thresholds meet the marks that were set beforehand, and those differences miss theirs, of 20%. Neither check has a surface of this sort, so it's unchecked.", "slab": "Al₄₈F₉H₉N₄₈, over 100 Å². The slab was cut from the bulk crystal, with 4 bilayers, and H on three in four of the back's N atoms, which fills its bands. The lowest 2 bilayers and those H are held. The top's arrangement is the lowest in DFT of several that annealing with the learned potential PET-MAD-S proposed. The slab is undoped, so the field of the crystal's spontaneous polarisation isn't screened by carriers. Its lowest empty level lies at its back, which narrows its gap and can take an adsorbate's electron. In the pattern that was calculated for this cell, two F in three lean into uneven bridges. Its lattice is r²SCAN+rVV10's, from our DFT code. Its free atoms were relaxed in r²SCAN in VASP, to a largest force of 0.04 eV/Å.", "threshold_in_r²SCAN": {"eV": 14.3, "between_eV": [13.91, 14.67], "found": "as the middle of those two kicks, to within 2.7%", "the_N_leaves_just_above_it_as": "N", "ratio_to_the_frozen_removal_energy": 1.29}, "the_kicked_atoms": {"about": "In r²SCAN, before the kick. Bonds are judged by distance, up to 1.25 times the covalent radii's sum, but none is counted between a compound's cations, and only one for an H on a non-metal. Bader's charges scatter by about 0.1 e between like atoms.", "kicked_mass_Da": 14.0, "depth_of_the_N_under_the_highest_atom_Å": 2.23, "bonds_to_the_rest_Å": {"N–Al": [1.91, 1.93, 1.95, 1.95]}, "Bader_charges_e": {"the_kicked_N": -2.36, "mean_of_the_atoms_that_hold_it": {"Al": 2.42}}, "the_slab's_gap_on_these_k_points_eV": 3.96}, "frozen_removal_energy": {"about": "The energy to take the kicked atoms far away with every atom frozen, theirs and the slab's, as single points on the r²SCAN structure. The slab and the free atoms are each neutral, and each the lowest that a few starting spins led to. The other methods start from r²SCAN's electronic states, and only rVV10 has long-range dispersion. Nothing relaxes, so it's more than a desorption energy.", "eV": {"r²SCAN": 11.1, "r²SCAN+rVV10": 11.19, "PBEsol": 11.18, "RPBE": 10.31, "HSE06": 10.94}, "the_methods": "agree that it costs energy", "spread_eV": 0.87, "spread_%_of_r²SCAN's": 7.9, "moments_in_r²SCAN_μB": {"free N": 3, "the slab that is left": 1.0}}, "trials_in_r²SCAN": [{"kick_eV": 13.91, "outcome": "the N turned back", "after_fs": 71, "steps_calculated": 51, "highest_rise_Å": 3.28, "gained_by_changes_of_spin_state_eV": 0.14, "drift_of_the_total_energy_%_of_the_kick": 0.6}, {"kick_eV": 14.67, "outcome": "N leaves", "after_fs": 95, "steps_calculated": 63, "highest_rise_Å": 4.76, "kinetic_energy_along_the_normal_eV": 0.27, "binding_that_remains_eV": 0.11, "spare_eV": 0.08, "gained_by_changes_of_spin_state_eV": 0.15, "drift_of_the_total_energy_%_of_the_kick": 0.5}, {"kick_eV": 15.84, "outcome": "N leaves", "after_fs": 55, "steps_calculated": 56, "highest_rise_Å": 4.5, "kinetic_energy_along_the_normal_eV": 2.2, "binding_that_remains_eV": 0.11, "spare_eV": 2.03, "gained_by_changes_of_spin_state_eV": 0.06, "drift_of_the_total_energy_%_of_the_kick": 0.4}], "least_energy_of_a_particle_that_could_give_the_kick": {"about": "By the kinematics of one elastic head-on collision, from the r²SCAN threshold. They hold only for one direct hit from behind the atom, as by an electron that has crossed a thin foil, and aren't thresholds for a plasma's ions.", "an_ion_eV": {"He": 20.7, "Ne": 14.8, "Ar": 18.6, "Kr": 29.1, "Xe": 41.0}, "an_electron_keV": 84.3}, "tests_of_the_method": {"The frozen removal energy in r²SCAN on a shifted 2×2 mesh": {"eV": 11.22, "difference_eV": 0.12, "difference_%": 1.1}}, "structure": {"about": "In Å, with atoms counted from 0.", "cell": [[10.752, 0.0, 0.0], [-5.376, 9.311, 0.0], [0.0, 0.0, 24.8]], "symbols": ["N", "N", "N", "N", "N", "N", "N", "N", "N", "N", "N", "N", "Al", "Al", "Al", "Al", "Al", "Al", "Al", "Al", "Al", "Al", "Al", "Al", "N", "N", "N", "N", "N", "N", "N", "N", "N", "N", "N", "N", "Al", "Al", "Al", "Al", "Al", "Al", "Al", "Al", "Al", "Al", "Al", "Al", "N", "N", "N", "N", "N", "N", "N", "N", "N", "N", "N", "N", "Al", "Al", "Al", "Al", "Al", "Al", "Al", "Al", "Al", "Al", "Al", "Al", "N", "N", "N", "N", "N", "N", "N", "N", "N", "N", "N", "N", "Al", "Al", "Al", "Al", "Al", "Al", "Al", "Al", "Al", "Al", "Al", "Al", "H", "H", "H", "H", "H", "H", "H", "H", "H", "F", "F", "F", "F", "F", "F", "F", "F", "F"], "positions": [[-0.896, 4.656, 3.022], [-0.898, 7.759, 3.023], [-3.583, 9.309, 3.023], [1.793, 3.105, 3.023], [1.793, 6.206, 3.023], [4.48, 1.552, 3.022], [4.478, 4.656, 3.023], [4.48, 7.759, 3.022], [7.169, 0.002, 3.022], [7.169, 3.102, 3.022], [-3.583, 6.209, 3.022], [9.854, 1.552, 3.023], [-1.755, 6.144, 3.586], [3.621, 0.064, 3.586], [0.896, 1.552, 3.617], [0.823, 4.656, 3.586], [0.896, 7.759, 3.617], [3.621, 3.04, 3.586], [3.621, 6.271, 3.586], [3.621, 9.248, 3.586], [6.198, 1.552, 3.586], [6.272, 4.656, 3.617], [6.198, 7.759, 3.586], [-1.755, 3.167, 3.586], [-1.792, 6.208, 5.481], [3.584, 0.0, 5.481], [0.896, 1.552, 5.481], [0.896, 4.656, 5.481], [0.896, 7.759, 5.481], [3.584, 3.104, 5.481], [3.584, 6.208, 5.481], [8.96, 0.0, 5.481], [6.272, 1.552, 5.481], [6.272, 4.656, 5.481], [-4.48, 7.759, 5.481], [-1.792, 3.104, 5.481], [-0.896, 4.656, 6.069], [-0.896, 7.759, 6.069], [1.792, 0.0, 6.069], [1.792, 3.104, 6.069], [1.792, 6.208, 6.069], [4.48, 1.552, 6.069], [4.48, 4.656, 6.069], [4.48, 7.759, 6.069], [7.168, 0.0, 6.069], [7.168, 3.104, 6.069], [-3.584, 6.208, 6.069], [-0.896, 1.552, 6.069], [-0.921, 4.635, 7.928], [-0.862, 7.748, 7.927], [1.793, 0.002, 7.965], [1.785, 3.069, 7.927], [1.79, 6.208, 7.965], [4.51, 1.564, 7.928], [4.458, 4.676, 7.927], [4.482, 7.757, 8.009], [1.787, 9.309, 8.009], [7.165, 3.108, 7.965], [-3.591, 6.237, 7.927], [-0.892, 1.554, 8.008], [-1.792, 6.208, 8.485], [3.618, 0.0, 8.476], [0.909, 1.54, 8.632], [0.879, 4.627, 8.475], [0.9, 7.742, 8.632], [3.584, 3.104, 8.485], [3.568, 6.202, 8.625], [8.96, 0.0, 8.637], [6.275, 1.569, 8.626], [6.255, 4.684, 8.483], [-4.467, 7.771, 8.625], [8.944, 3.109, 8.625], [-1.793, 6.208, 10.326], [3.709, 0.0, 10.295], [0.962, 1.532, 10.576], [0.834, 4.549, 10.294], [0.881, 7.692, 10.578], [3.583, 3.105, 10.325], [3.535, 6.161, 10.57], [8.96, 0.0, 10.549], [6.257, 1.619, 10.573], [6.21, 4.763, 10.299], [-4.414, 7.779, 10.572], [8.911, 3.15, 10.571], [-0.88, 4.742, 10.998], [-0.979, 7.73, 10.999], [-3.347, 9.31, 11.118], [1.858, 3.162, 10.997], [1.678, 6.002, 11.117], [4.398, 1.582, 10.998], [4.495, 4.57, 11.0], [4.493, 7.738, 11.137], [7.144, 0.001, 11.142], [7.053, 3.308, 11.118], [-3.517, 6.151, 10.999], [-0.884, 1.573, 11.141], [-0.886, 7.759, 2.0], [1.787, 0.009, 2.0], [1.787, 3.095, 2.0], [1.787, 6.216, 2.0], [4.49, 4.656, 2.0], [1.787, 9.302, 2.0], [7.163, 3.113, 2.0], [7.163, 6.198, 2.0], [-0.886, 1.552, 2.0], [-2.25, 7.957, 12.322], [3.131, 1.358, 12.322], [2.3, 4.383, 12.318], [-0.059, 5.722, 12.324], [4.59, 7.564, 12.804], [6.949, 0.004, 12.808], [5.319, 3.582, 12.323], [7.676, 4.935, 12.321], [-0.789, 1.745, 12.807]], "held_atoms": [0, 1, 2, 3, 4, 5, 6, 7, 8, 9, 10, 11, 12, 13, 14, 15, 16, 17, 18, 19, 20, 21, 22, 23, 24, 25, 26, 27, 28, 29, 30, 31, 32, 33, 34, 35, 36, 37, 38, 39, 40, 41, 42, 43, 44, 45, 46, 47, 96, 97, 98, 99, 100, 101, 102, 103, 104], "kicked_atoms": [74], "direction_of_the_kick": [0, 0, 1], "moves_of_over_0.2_Å_by_the_end_of_the_trial_at_14.67_eV": {"Al 61": [-0.08, 0.05, 0.24], "Al 62": [-0.05, 0.02, -0.19], "N 73": [-0.13, 0.01, 0.31], "N 74": [1.55, -0.65, 4.76], "N 77": [-0.01, -0.04, 0.24], "Al 86": [0.12, -0.37, 0.74], "Al 87": [-0.02, 0.14, 0.24], "Al 89": [0.13, -0.04, 0.23], "Al 95": [-0.59, 0.13, 0.35], "F 105": [0.22, -0.27, 0.34], "F 106": [1.53, -0.02, 0.63], "F 107": [0.02, 0.29, 0.14], "F 110": [-0.09, -0.28, 0.03], "F 111": [0.18, 0.15, 0.06], "F 113": [-1.79, 0.24, -0.06]}}, "run_times": ["r²SCAN relaxation in VASP (114 atoms): 345 s on 32 vCPUs (AMD EPYC).", "single point in VASP (r²SCAN), 6 runs (113 to 114 atoms): 54 to 620 s each on 32 vCPUs (AMD EPYC).", "single points of a free atom or molecule in VASP, in several spin states (r²SCAN) (1 atoms): 18 s on 16 vCPUs (AMD EPYC).", "a leg of a r²SCAN trajectory in VASP, 3 runs (114 atoms): 2,887 to 4,200 s each on 32 vCPUs (AMD EPYC, Intel Xeon).", "single points in VASP (r²SCAN, r²SCAN+rVV10, PBEsol, RPBE), 2 runs (113 to 114 atoms): 101 to 201 s each on 32 vCPUs (AMD EPYC, Intel Xeon).", "single points of a free atom or molecule in VASP, in several spin states (r²SCAN, r²SCAN+rVV10, PBEsol, RPBE) (1 atoms): 28 s on 16 vCPUs (AMD EPYC).", "r²SCAN single point in VASP, with Bader's charges by critic2 (114 atoms): 105 s on 32 vCPUs (AMD EPYC).", "single points in VASP (r²SCAN, HSE06), 2 runs (113 to 114 atoms): 429 to 605 s each on 32 vCPUs (AMD EPYC).", "single points of a free atom or molecule in VASP, in several spin states (r²SCAN, HSE06) (1 atoms): 52 s on 16 vCPUs (AMD EPYC)."]}